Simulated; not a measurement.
{"material": "amorphous Ge₂₁In₂₀P₁₂Se₄₇", "family": "selector and phase-change alloys", "design": {"base": "Se", "second": "P", "second_percent": 12, "third": "In", "third_percent": 20, "fourth": "Ge", "fourth_percent": 21}, "nominal_atomic_percent": {"Ge": 21.0, "In": 20.0, "P": 12.0, "Se": 47.0}, "method": "One cell of this glass, which learned potentials quenched from the melt and DFT then relaxed. One cell's values scatter about the glass's. The melts were cooled under a load, which was chosen to bring six trial glasses near their measured densities. So fast a quench leaves more disorder than a real glass has, and the composition may really crystallise or unmix. VASP then calculated the cells in r²SCAN+rVV10 at one k-point, without spin. A cell counts as relaxed if no force is over 0.15 eV/Å. A learned potential proposes how the ions follow a strain or a field, and directions in which it slides are pinned. That can leave one cell's modulus a fifth too high. The moduli are Voigt's averages, an upper bound. Neighbours are counted within 0.4 Å of the sum of their covalent radii but not across four-membered rings, and their means are over the atoms. The mean bond length averages each kind of bond's median. The formation energy is from the elements' crystals and molecules, whose runs had their own cutoff and k-meshes, with no correction. The electrons' responses are plain r²SCAN's. The spectrum is of independent electrons on a finer mesh, with the empty bands raised by HSE06's shift. Tauc's line is fitted where α is 100,000 to 400,000 per cm. The index is at 1550 nm, from that spectrum alone. The index leaves out the defects' absorption, below the Tauc gap or under 0.25 eV in r²SCAN. A nearly gapless cell's index can be a fifth from the others'.", "check_against_measurements": {"summary": "Against measurements on chalcogenide films and glasses, this method's mean error, and its root-mean-square error in a change, were: density 3% low and 4% (32 cases, and 1 with no value); Young's modulus 14% low and 20% (32 cases); index 7% high and 11% (18 cases); dielectric constant κ 4% high and 24% (8 cases, and 2 with no value); Tauc gap 22% low and 29% (27 cases). Over amorphous materials of all sorts, they were 1% high and 2% for 50 bond lengths, and 1% high and 13% for 53 coordination numbers. Between like materials the Tauc gap did no better than predicting no change. There were too few cases to judge dielectric constant κ. No formation energy or thermal conductivity was compared.", "properties": {"density": {"bar": "met", "least_change_taken_as_resolved": "10%"}, "Young's modulus": {"bar": "missed, with an error in a change of 20%, against a bar of 13% and 44% for predicting no change", "least_change_taken_as_resolved": "22%"}, "refractive index": {"bar": "missed, with an error in a change of 11%, against a bar of 3.5% and 22% for predicting no change", "least_change_taken_as_resolved": "13%"}, "mean bond length": {"bar": "missed, with an error in a change of 2.7% among films, against a bar of 2% and 22% for predicting no change", "least_change_taken_as_resolved": "4%"}, "mean coordination number": {"bar": "missed, with an error in a change of 13% (15% among films), against a bar of 10% and 69% for predicting no change", "least_change_taken_as_resolved": "17%"}}, "failed": {"Tauc gap, between like materials": "an error in a change of 29%, against a bar of 9% and 24% for predicting no change"}}, "atoms_in_the_cell": {"Ge": 21, "In": 20, "P": 12, "Se": 47}, "density_g_per_cm3": 4.974, "youngs_modulus_gpa": 33.25, "mean_coordination": 3.24, "mean_bond_length_angstrom": 2.559, "formation_energy_ev_per_atom": -0.289, "refractive_index": 3.451, "tauc_gap_ev": 0.721, "bulk_modulus_gpa": 29.008, "shear_modulus_gpa": 12.701, "electronic_dielectric_constant": 10.496, "hse06_gap_between_levels_at_gamma_ev": 0.95, "failures": ["It gave no ions' response. The learned potential, which proposes the ions' moves, kept sliding into other minima."], "structure_from_the_learned_potential": {"cubic_cell_side_angstrom": 13.814, "positions_angstrom": {"Ge": [[13.656, 7.038, 8.458], [11.411, 7.871, 7.798], [1.457, 1.674, 2.277], [4.865, 7.263, 11.248], [1.991, 2.746, 6.801], [9.611, 13.709, 10.886], [0.193, 12.31, 3.385], [10.429, 5.809, 6.794], [12.191, 0.304, 8.309], [1.986, 8.933, 11.681], [10.569, 13.515, 4.436], [10.26, 8.836, 9.709], [1.156, 12.894, 12.937], [3.932, 0.054, 8.83], [2.076, 12.075, 6.39], [11.763, 5.004, 0.736], [12.135, 9.257, 0.069], [8.281, 12.609, 2.022], [9.117, 12.837, 13.424], [3.599, 3.014, 1.884], [3.136, 0.518, 6.522]], "In": [[7.009, 0.886, 6.759], [5.129, 6.397, 1.317], [12.694, 8.996, 4.662], [7.691, 10.025, 11.319], [1.04, 3.143, 10.493], [8.839, 6.317, 2.226], [7.145, 3.049, 2.519], [12.759, 4.539, 5.862], [4.618, 12.93, 0.664], [6.763, 6.091, 5.038], [6.123, 8.782, 7.587], [2.538, 6.503, 5.104], [6.369, 0.514, 10.955], [9.551, 5.009, 11.873], [4.961, 3.929, 9.214], [12.208, 1.985, 13.311], [9.001, 2.894, 8.735], [1.408, 6.264, 1.231], [8.994, 9.147, 5.034], [5.343, 11.68, 4.625]], "P": [[2.957, 12.146, 10.09], [11.582, 13.366, 0.385], [12.873, 1.979, 2.505], [1.296, 13.48, 10.663], [12.898, 11.852, 13.297], [0.061, 8.98, 10.122], [0.107, 10.639, 8.68], [2.263, 10.851, 8.43], [12.251, 13.662, 2.468], [13.376, 12.435, 9.808], [11.877, 11.727, 11.311], [12.016, 9.495, 11.251]], "Se": [[2.319, 13.442, 3.127], [1.236, 1.363, 13.664], [5.062, 0.515, 5.04], [4.692, 6.716, 6.557], [5.243, 8.336, 13.313], [4.914, 3.947, 3.687], [10.484, 6.935, 0.207], [6.172, 5.33, 10.966], [8.266, 0.702, 3.535], [2.621, 4.506, 8.312], [13.594, 12.407, 5.742], [3.207, 4.661, 0.143], [0.343, 7.802, 13.245], [8.657, 4.433, 4.212], [7.163, 10.805, 6.205], [6.731, 3.464, 7.383], [11.141, 9.978, 6.536], [2.677, 11.38, 0.011], [10.238, 3.185, 0.915], [10.703, 7.437, 3.958], [13.226, 5.321, 2.591], [8.649, 7.596, 10.857], [12.004, 2.177, 4.552], [9.106, 10.857, 9.245], [5.328, 9.357, 9.998], [6.141, 11.366, 2.16], [10.678, 4.764, 9.052], [11.637, 1.333, 10.642], [6.941, 7.914, 3.111], [6.167, 13.008, 8.653], [9.806, 11.217, 3.213], [9.511, 0.794, 7.262], [1.546, 4.01, 4.79], [13.041, 4.419, 12.654], [0.063, 10.087, 2.607], [3.091, 7.567, 2.763], [9.314, 10.438, 13.389], [5.281, 1.636, 0.725], [8.156, 7.281, 6.975], [7.189, 4.883, 0.597], [2.65, 6.709, 10.752], [6.411, 12.33, 12.523], [3.075, 10.551, 4.873], [8.269, 2.179, 11.223], [13.679, 2.378, 7.894], [0.801, 8.083, 6.303], [4.087, 1.767, 10.576]]}}, "structure_relaxed_by_dft": {"cubic_cell_side_angstrom": 13.82, "positions_angstrom": {"Ge": [[13.597, 6.709, 7.924], [11.448, 7.941, 7.745], [1.369, 2.023, 2.425], [4.83, 7.476, 11.281], [2.566, 3.132, 6.936], [9.62, 13.809, 10.869], [0.312, 12.278, 3.342], [10.559, 5.822, 6.692], [12.196, 0.447, 8.434], [1.766, 9.187, 12.072], [10.524, 13.1, 4.439], [10.337, 8.88, 9.725], [1.145, 12.995, 12.946], [3.745, 0.05, 8.667], [2.247, 11.845, 6.384], [11.762, 5.068, 0.67], [12.004, 9.244, 0.205], [8.268, 12.589, 1.973], [8.804, 12.748, 13.293], [3.838, 2.972, 1.78], [2.884, 0.498, 6.258]], "In": [[6.901, 0.826, 6.889], [5.129, 6.425, 1.161], [12.755, 9.154, 4.549], [7.691, 9.977, 11.226], [0.824, 2.996, 10.389], [8.906, 6.39, 2.265], [7.26, 3.088, 2.49], [12.946, 4.356, 6.177], [4.462, 13.222, 1.112], [6.715, 5.938, 4.951], [6.108, 8.705, 7.452], [2.601, 6.594, 4.953], [6.224, 0.506, 10.987], [9.648, 4.907, 11.812], [4.764, 4.039, 9.369], [12.312, 1.989, 13.582], [8.871, 2.952, 8.735], [1.421, 6.132, 1.185], [8.967, 9.009, 4.995], [5.449, 11.617, 4.652]], "P": [[2.812, 12.136, 10.012], [11.605, 13.355, 0.524], [12.741, 1.857, 2.69], [1.146, 13.444, 10.607], [12.912, 11.883, 13.403], [13.786, 8.943, 10.436], [13.791, 10.468, 8.846], [2.106, 10.697, 8.48], [12.243, 13.565, 2.61], [13.233, 12.358, 9.862], [11.786, 11.774, 11.468], [11.945, 9.54, 11.401]], "Se": [[2.323, 13.66, 3.137], [1.257, 1.423, 13.717], [5.107, 0.402, 5.038], [4.648, 6.651, 6.559], [5.384, 8.508, 13.318], [5.059, 4.05, 3.716], [10.427, 7.003, 0.127], [6.087, 5.496, 11.028], [8.487, 0.585, 3.535], [2.427, 4.895, 8.66], [13.735, 12.137, 5.692], [3.298, 4.687, 0.025], [0.175, 7.743, 13.358], [8.838, 4.417, 4.152], [7.289, 10.776, 6.26], [6.545, 3.43, 7.488], [11.115, 9.988, 6.456], [2.902, 11.6, 13.637], [10.16, 3.288, 0.789], [10.867, 7.413, 3.946], [13.241, 5.182, 2.555], [8.664, 7.524, 10.638], [11.752, 2.36, 4.61], [9.241, 10.941, 9.257], [5.35, 9.436, 9.865], [6.127, 11.375, 2.126], [10.794, 4.619, 8.917], [11.728, 1.424, 10.773], [7.004, 7.976, 3.18], [6.003, 12.941, 8.691], [9.805, 11.044, 3.036], [9.433, 0.76, 7.406], [1.56, 4.155, 4.872], [13.047, 4.416, 12.605], [0.274, 10.07, 2.492], [3.131, 7.598, 2.589], [9.218, 10.357, 13.373], [5.83, 1.588, 0.605], [8.144, 7.134, 6.911], [7.282, 5.02, 0.587], [2.562, 7.141, 10.923], [6.437, 12.245, 12.489], [3.267, 10.291, 4.9], [8.16, 2.213, 11.229], [0.228, 2.155, 7.698], [0.817, 8.12, 6.155], [3.904, 1.715, 10.564]]}}, "run_times": ["melt and quench on a learned NEP in LAMMPS, and an anneal on PET-MAD-S 1.6, 6 runs (100 atoms): 1,183 to 1,286 s each on 4 vCPUs (AMD EPYC).", "r²SCAN+rVV10 relaxation in VASP, 6 runs (100 atoms): 559 to 1,571 s each on 16 vCPUs (AMD EPYC, Intel Xeon).", "r²SCAN response to a field in VASP, 4 runs (100 atoms): 980 to 2,295 s each on 16 vCPUs (AMD EPYC, Intel Xeon).", "r²SCAN+rVV10 force constants in VASP, 3 runs (100 atoms): 618 to 935 s each on 16 vCPUs (AMD EPYC, Intel Xeon).", "r²SCAN+rVV10 elastic constants in VASP, 6 runs (100 atoms): 713 to 1,368 s each on 16 vCPUs (AMD EPYC, Intel Xeon).", "HSE06 levels in VASP, 4 runs (100 atoms): 134 to 216 s each on 16 vCPUs (AMD EPYC).", "r²SCAN optical spectrum in VASP, 4 runs (100 atoms): 541 to 644 s each on 16 vCPUs (AMD EPYC).", "r²SCAN+rVV10 force constants in VASP, with no result: 341 s on 16 vCPUs (AMD EPYC)."]}